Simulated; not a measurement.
{"formula": "CoO2", "space_group": "Pbcn", "property": "band gap", "method": {"name": "HSE06, without phonons or spin–orbit coupling", "program": "dft", "known_error": "We have no test on such magnets, and in our tests on 44 magnetic insulators of 3d metals HSE06 missed the measured gap by 0.7 eV on average."}, "notes": ["The least direct gap is taken within one spin.", "If this gap lies between the filled and the empty d levels of Co, HSE06 may overstate it, since in pyrite it sets such levels over 1 eV farther apart than GW does (Zhang and Jiang, 2021, Front. Chem. 9, 747972).", "HSE06's band edges were sought on its k-mesh, at points where the ground state's bands lie at or near their edges, and where its own levels pointed to a narrower gap. So a place that symmetry doesn't fix is usually taken from those bands, and is only rough.", "Coordinates of k are in the reciprocal axes of the conventional cell.", "The remaining notes are on the crystal's structure and ground state.", "r²SCAN+U can choose the wrong magnetic order, or give one to a crystal that really has none."], "caution": "The crystal's structure or ground state is in some doubt; see the notes after the results.", "structure": {"cell": {"a": 3.988, "b": 5.282, "c": 4.797}, "sites": [["Co", "4c", 0, 0.1386, 0.25], ["O", "8d", 0.2492, 0.1105, 0.5767]], "relaxed_in": "r²SCAN+U (U = 2.3 eV on Co)", "starting_structure": "a calculated one from the Open Quantum Materials Database"}, "values": {"band_gap_eV": 0.38, "gap_type": "indirect", "valence_top_at": "Γ", "conduction_bottom_at": "near k = (0.28, 0.23, 0)", "least_direct_gap_eV": 0.49, "least_direct_gap_at": "Γ", "sizes_of_the_largest_moments_within_atomic_spheres_μB": {"O": 0.4, "Co": 0.16}}, "ground_state": {"method": "r²SCAN+U", "program": "dft", "energy_above_hull_meV_per_atom": 140, "band_gap_eV": 0.0, "magnetic_order": "ferromagnetic"}, "notes_on_the_results": {"notes": ["Both edges belong to the minority spin.", "The remaining notes are on the crystal's structure and ground state.", "Another structure of this formula, one from our own calculations in space group Pnnm, lies 11 meV per atom below the crystal.", "The crystal comes out as a metal with its U, which suits insulators: a U favours moments, and an order of charges or orbitals that would open a gap can be missed."]}, "run_times": {"this_property": ["HSE06 single point with band energies, 3 runs (12 atoms, 180 k-points, spin-polarised): from 48 s (bands at 5 k-points) to 65 s (bands at 12 k-points) on 16 vCPUs (Intel Xeon), summing to 2.8 min.", "PBEsol+U single point, 6 runs (12 atoms, 36 k-points, spin-polarised): 5 to 9 s each on 4 vCPUs (Intel Xeon), summing to 41 s.", "PBEsol+U search for the lowest filling of the orbitals (12 atoms, 36 k-points, spin-polarised, light settings): 34 s on 4 vCPUs (Intel Xeon).", "Together these used 50 vCPU-minutes."]}}